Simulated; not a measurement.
{"series": "Ions by the loss of F from SnF₄₋ₙIₙ, in the gas", "what_changes": "the number of F ligands that I replaces, n", "about": "These values are gathered from the members' own records, and the series may have further members that aren't given here. A pair of members is compared in the methods that have both. The methods disagree on it if two put it in opposite orders, each by more than any stated margin, and it's otherwise too close to tell if one is within that margin. Signs are counted likewise. A percentage is null where the mean size is within the margin. Agreement between methods doesn't show that they're right.", "quantities": [{"quantity": "the threshold at 0 K of dissociative attachment, with the electron on what is lost, in eV", "methods_and_checks": ["A threshold is the least energy that an electron has to bring for the parts at rest, with no barrier or resonance calculated, and a negative one means that the step gives out energy. Single points in PySCF, in a triple-zeta basis with diffuse functions (quadruple zeta for CCSD(T)), on ωB97X-D3(BJ) structures, with a shared spin–orbit shift and, unless the value is vertical, zero-point energy. A member may never have been made. Each ion has the lowest form that any start reached. Other isomers weren't searched for, and may lie lower. Thresholds of attachment aren't checked against measurements."], "members": [{"member": "e⁻ + SnF4 → SnF3 + F⁻", "ωB97M-V": 1.17, "PBE0-D3(BJ)": 1.15, "r²SCAN-D4": 1.17, "B2GP-PLYP-D3(BJ)": 1.14, "CCSD(T)": 1.33}, {"member": "e⁻ + SnF3I → SnF2I + F⁻", "ωB97M-V": 1.18, "PBE0-D3(BJ)": 1.13, "r²SCAN-D4": 1.17, "B2GP-PLYP-D3(BJ)": 1.12, "CCSD(T)": 1.3}, {"member": "e⁻ + SnFI3 → SnI3 + F⁻", "ωB97M-V": 1.14, "PBE0-D3(BJ)": 1.05, "r²SCAN-D4": 1.1, "B2GP-PLYP-D3(BJ)": 1.02, "CCSD(T)": 1.19}], "agreement": {"margin": 0.05, "all methods": {"on_each_member's_sign": {"agree": 3, "disagree": 0}, "on_each_pair's_order": {"agree": 0, "disagree": 0, "too_close_to_tell": 3}}, "PBE0-D3(BJ) against ωB97M-V": {"on_each_member's_sign": {"agree": 3, "disagree": 0}, "on_each_pair's_order": {"agree": 0, "disagree": 0, "too_close_to_tell": 3}, "mean_difference": -0.0533, "mean_absolute_difference_as_percent_of_the_mean_size": 4.6, "mean_absolute_difference_in_changes_between_members_as_percent_of_their_mean_size": null}, "r²SCAN-D4 against ωB97M-V": {"on_each_member's_sign": {"agree": 3, "disagree": 0}, "on_each_pair's_order": {"agree": 0, "disagree": 0, "too_close_to_tell": 3}, "mean_difference": -0.0167, "mean_absolute_difference_as_percent_of_the_mean_size": 1.4, "mean_absolute_difference_in_changes_between_members_as_percent_of_their_mean_size": null}, "B2GP-PLYP-D3(BJ) against ωB97M-V": {"on_each_member's_sign": {"agree": 3, "disagree": 0}, "on_each_pair's_order": {"agree": 0, "disagree": 0, "too_close_to_tell": 3}, "mean_difference": -0.07, "mean_absolute_difference_as_percent_of_the_mean_size": 6.0, "mean_absolute_difference_in_changes_between_members_as_percent_of_their_mean_size": null}, "CCSD(T) against ωB97M-V": {"on_each_member's_sign": {"agree": 3, "disagree": 0}, "on_each_pair's_order": {"agree": 0, "disagree": 0, "too_close_to_tell": 3}, "mean_difference": 0.11, "mean_absolute_difference_as_percent_of_the_mean_size": 9.5, "mean_absolute_difference_in_changes_between_members_as_percent_of_their_mean_size": null}}}, {"quantity": "the threshold at 0 K of dissociative ionisation, in eV", "methods_and_checks": ["A threshold is the least energy that an electron has to bring for the parts at rest, with no barrier or resonance calculated, and a negative one means that the step gives out energy. Single points in PySCF, in a triple-zeta basis with diffuse functions (quadruple zeta for CCSD(T)), on ωB97X-D3(BJ) structures, with a shared spin–orbit shift and, unless the value is vertical, zero-point energy. A member may never have been made. Each ion has the lowest form that any start reached. Other isomers weren't searched for, and may lie lower. The check that follows covers only the members that are marked as within it. On 16 measured thresholds of dissociative ionisation (of halomethanes, three hydrides and three carbonyls), ωB97M-V is off by a mean of 0.25 eV (2.1%), which passes the limit of 3% that was set beforehand, as do its trends."], "members": [{"member": "e⁻ + SnF4 → SnF3⁺ + F + 2 e⁻", "ωB97M-V": 14.65, "PBE0-D3(BJ)": 14.53, "r²SCAN-D4": 14.67, "B2GP-PLYP-D3(BJ)": 14.66, "CCSD(T)": 14.77}, {"member": "e⁻ + SnF3I → SnF2I⁺ + F + 2 e⁻", "ωB97M-V": 13.48, "PBE0-D3(BJ)": 13.33, "r²SCAN-D4": 13.49, "B2GP-PLYP-D3(BJ)": 13.41, "CCSD(T)": 13.53}, {"member": "e⁻ + SnFI3 → SnI3⁺ + F + 2 e⁻", "ωB97M-V": 12.21, "PBE0-D3(BJ)": 11.98, "r²SCAN-D4": 12.16, "B2GP-PLYP-D3(BJ)": 12.02, "CCSD(T)": 12.18}], "agreement": {"margin": 0.05, "all methods": {"on_each_member's_sign": {"agree": 3, "disagree": 0}, "on_each_pair's_order": {"agree": 3, "disagree": 0}}, "PBE0-D3(BJ) against ωB97M-V": {"on_each_member's_sign": {"agree": 3, "disagree": 0}, "on_each_pair's_order": {"agree": 3, "disagree": 0}, "mean_difference": -0.167, "mean_absolute_difference_as_percent_of_the_mean_size": 1.2, "mean_absolute_difference_in_changes_between_members_as_percent_of_their_mean_size": 4.5}, "r²SCAN-D4 against ωB97M-V": {"on_each_member's_sign": {"agree": 3, "disagree": 0}, "on_each_pair's_order": {"agree": 3, "disagree": 0}, "mean_difference": -0.00667, "mean_absolute_difference_as_percent_of_the_mean_size": 0.2, "mean_absolute_difference_in_changes_between_members_as_percent_of_their_mean_size": 2.9}, "B2GP-PLYP-D3(BJ) against ωB97M-V": {"on_each_member's_sign": {"agree": 3, "disagree": 0}, "on_each_pair's_order": {"agree": 3, "disagree": 0}, "mean_difference": -0.0833, "mean_absolute_difference_as_percent_of_the_mean_size": 0.7, "mean_absolute_difference_in_changes_between_members_as_percent_of_their_mean_size": 8.2}, "CCSD(T) against ωB97M-V": {"on_each_member's_sign": {"agree": 3, "disagree": 0}, "on_each_pair's_order": {"agree": 3, "disagree": 0}, "mean_difference": 0.0467, "mean_absolute_difference_as_percent_of_the_mean_size": 0.5, "mean_absolute_difference_in_changes_between_members_as_percent_of_their_mean_size": 6.1}}}, {"quantity": "the threshold at 0 K of dissociative attachment, with the electron on what remains, in eV", "methods_and_checks": ["A threshold is the least energy that an electron has to bring for the parts at rest, with no barrier or resonance calculated, and a negative one means that the step gives out energy. Single points in PySCF, in a triple-zeta basis with diffuse functions (quadruple zeta for CCSD(T)), on ωB97X-D3(BJ) structures, with a shared spin–orbit shift and, unless the value is vertical, zero-point energy. A member may never have been made. Each ion has the lowest form that any start reached. Other isomers weren't searched for, and may lie lower. Thresholds of attachment aren't checked against measurements."], "members": [{"member": "e⁻ + SnF4 → SnF3⁻ + F", "ωB97M-V": 0.37, "PBE0-D3(BJ)": 0.34, "r²SCAN-D4": 0.49, "B2GP-PLYP-D3(BJ)": 0.31, "CCSD(T)": 0.5}, {"member": "e⁻ + SnF3I → SnF2I⁻ + F", "ωB97M-V": 0.49, "PBE0-D3(BJ)": 0.44, "r²SCAN-D4": 0.58, "B2GP-PLYP-D3(BJ)": 0.45, "CCSD(T)": 0.61}, {"member": "e⁻ + SnFI3 → SnI3⁻ + F", "ωB97M-V": 0.56, "PBE0-D3(BJ)": 0.47, "r²SCAN-D4": 0.62, "B2GP-PLYP-D3(BJ)": 0.5, "CCSD(T)": 0.63}], "agreement": {"margin": 0.05, "all methods": {"on_each_member's_sign": {"agree": 3, "disagree": 0}, "on_each_pair's_order": {"agree": 2, "disagree": 0, "too_close_to_tell": 1}}, "PBE0-D3(BJ) against ωB97M-V": {"on_each_member's_sign": {"agree": 3, "disagree": 0}, "on_each_pair's_order": {"agree": 2, "disagree": 0, "too_close_to_tell": 1}, "mean_difference": -0.0567, "mean_absolute_difference_as_percent_of_the_mean_size": 12.0, "mean_absolute_difference_in_changes_between_members_as_percent_of_their_mean_size": 31.6}, "r²SCAN-D4 against ωB97M-V": {"on_each_member's_sign": {"agree": 3, "disagree": 0}, "on_each_pair's_order": {"agree": 2, "disagree": 0, "too_close_to_tell": 1}, "mean_difference": 0.09, "mean_absolute_difference_as_percent_of_the_mean_size": 19.0, "mean_absolute_difference_in_changes_between_members_as_percent_of_their_mean_size": 31.6}, "B2GP-PLYP-D3(BJ) against ωB97M-V": {"on_each_member's_sign": {"agree": 3, "disagree": 0}, "on_each_pair's_order": {"agree": 2, "disagree": 0, "too_close_to_tell": 1}, "mean_difference": -0.0533, "mean_absolute_difference_as_percent_of_the_mean_size": 11.3, "mean_absolute_difference_in_changes_between_members_as_percent_of_their_mean_size": 10.5}, "CCSD(T) against ωB97M-V": {"on_each_member's_sign": {"agree": 3, "disagree": 0}, "on_each_pair's_order": {"agree": 2, "disagree": 0, "too_close_to_tell": 1}, "mean_difference": 0.107, "mean_absolute_difference_as_percent_of_the_mean_size": 22.5, "mean_absolute_difference_in_changes_between_members_as_percent_of_their_mean_size": 31.6}}}]}